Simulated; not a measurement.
{"material": "amorphous In₄₅Sn₄₀W₁₅ oxide", "nominal_atomic_percent": {"In": 15.38, "O": 65.81, "Sn": 13.68, "W": 5.13}, "how_its_cells_were_made": "The learned potential PET-MAD-S 1.6 cooled 6 melts of about 101 atoms (starting temperature 3500 to 3800 K) at 78 to 84 K/ps, with its pressure corrected to DFT's, to 45% of their starting temperature, and then to 300 K in a few ps. VASP, in r²SCAN+rVV10 without spin, then relaxed each glass's atoms and volume at 0 K. Springs kept the hot anions from pairing. So fast a quench leaves more disorder than a real glass has, and the composition may really crystallise or unmix.", "cell": "Number 5 of 6. One cell's values scatter about the glass's.", "atoms_in_the_cell": {"In": 16, "O": 67, "Sn": 14, "W": 5}, "structure": {"method": "A learned potential's quench, last relaxed in r²SCAN+rVV10 by our DFT code.", "cubic_cell_side_angstrom": 11.048, "positions_angstrom": {"In": [[10.59, 6.84, 9.97], [3.47, 10.47, 2.39], [0.7, 9.42, 0.95], [1.92, 8.05, 4.65], [9.49, 8.62, 3.87], [5.28, 0.33, 10.9], [3.34, 10.49, 6.14], [10.43, 5.23, 5.86], [2.63, 4.82, 5.23], [5.9, 9.11, 8.25], [1.76, 1.1, 10.01], [4.11, 5.72, 2.25], [4.9, 2.34, 4.73], [8.82, 3.87, 9.03], [6.78, 4.78, 6.64], [6.81, 10.61, 4.92]], "O": [[3.37, 4.1, 3.41], [2.63, 3.9, 0.32], [0.67, 5.64, 4.08], [1.0, 10.19, 9.98], [1.05, 2.56, 2.31], [0.45, 8.17, 3.15], [1.01, 4.16, 6.42], [6.6, 3.95, 4.59], [7.28, 6.52, 5.38], [4.69, 8.51, 6.57], [3.26, 2.87, 5.94], [7.85, 2.01, 8.59], [10.8, 1.82, 7.64], [7.55, 7.81, 8.1], [5.02, 3.75, 1.6], [8.91, 4.62, 7.12], [2.17, 2.88, 8.94], [2.19, 6.65, 6.19], [4.71, 7.25, 0.97], [10.18, 10.65, 4.34], [0.78, 1.38, 5.24], [8.24, 9.22, 5.48], [9.9, 10.46, 1.04], [6.62, 1.28, 3.71], [3.23, 5.06, 8.34], [7.04, 10.62, 7.41], [6.0, 2.75, 6.68], [1.52, 9.41, 6.23], [10.08, 7.3, 5.62], [5.94, 8.93, 3.91], [2.49, 6.37, 10.41], [5.08, 7.18, 9.11], [9.25, 4.2, 4.39], [1.39, 10.86, 2.25], [9.6, 1.89, 2.74], [8.6, 3.35, 0.05], [2.69, 8.3, 8.65], [2.23, 0.4, 7.77], [3.76, 1.37, 3.21], [0.4, 4.91, 9.55], [8.36, 1.33, 5.74], [4.72, 9.71, 9.82], [3.19, 9.67, 4.25], [10.6, 4.84, 1.5], [9.3, 6.67, 2.97], [6.2, 6.45, 2.92], [1.98, 6.12, 1.91], [9.4, 8.78, 10.01], [8.08, 9.07, 2.14], [5.14, 0.46, 5.94], [0.03, 2.01, 10.65], [3.33, 1.14, 0.46], [2.72, 9.06, 0.9], [5.35, 10.13, 1.55], [7.44, 10.76, 10.59], [6.53, 5.29, 0.19], [10.14, 10.08, 7.46], [7.7, 3.8, 2.37], [6.72, 4.77, 8.69], [10.96, 7.47, 0.82], [10.93, 7.72, 8.15], [6.29, 2.12, 0.06], [7.14, 8.04, 0.06], [8.87, 5.84, 9.88], [3.7, 6.88, 3.97], [5.18, 1.16, 8.86], [4.84, 5.78, 6.24]], "Sn": [[9.19, 8.32, 7.07], [7.01, 6.5, 9.67], [5.42, 7.3, 4.94], [1.61, 2.34, 7.01], [10.33, 2.91, 1.1], [6.18, 8.32, 1.91], [7.84, 5.51, 3.69], [3.65, 8.1, 10.5], [3.07, 2.68, 1.9], [1.02, 9.45, 8.14], [8.12, 2.53, 4.1], [0.29, 0.95, 3.36], [3.65, 6.86, 7.54], [10.15, 0.59, 6.22]], "W": [[8.52, 9.58, 0.27], [2.17, 4.66, 9.78], [0.3, 6.26, 2.38], [6.73, 3.65, 0.82], [6.48, 1.34, 7.7]]}}, "density": {"method": "The volume that VASP's r²SCAN+rVV10 gave after the learned potential's quench.", "known_error": "It was 4% from the measured density (root mean square) in 45 oxide glasses and dense films.", "g_per_cm3": 6.76}, "thermal_conductivity": {"method": "Calculated by the harmonic theory of Allen and Feldman, in r²SCAN+rVV10 without spin, by our plane-wave PAW DFT code. That relaxed the cell's atoms again at its volume, to 0.003 eV/Å, and found its force constants by perturbation theory, at 500 eV and Γ. They were interpolated to 4×4×4 wavevectors, with the long-ranged forces of the Born charges. A mode's diffusivity sums its couplings to the others by the heat flux, and we gave that sum's delta function a Gaussian's standard deviation of 1 meV, which is four spacings of the lower half of the modes. The modes have Bose–Einstein statistics, and the structure is frozen at every temperature. Anharmonicity, the long free paths of sound waves, any electrons' heat and a film's interfaces are left out.", "known_error": "It usually reads low, and it failed its check on films. For about 55 bulk oxide glasses at room temperature, it gave a median 0.8 of the measured value, and 0.65 to 1.1 for eight in ten. About a quarter of those were measured as diffusivities, which we multiplied by our own heat capacities. For 19 oxide and nitride films the median was 0.8 too, but that range was 0.5 to 1.6, and it predicted the changes between one laboratory's films no better than assuming none. In–Zn and In–Ga–Zn oxides read 0.45 to 0.75, and no oxide of Hf or Zr could be checked. Other temperatures are nearly unchecked, and the cold values can be much lower still, as Si₃N₄'s was at 100 K.", "at_300_k_w_per_m_k": 0.708, "along_x_y_and_z_at_300_k_w_per_m_k": [0.682, 0.728, 0.715], "by_temperature_w_per_m_k": {"100 K": 0.414, "150 K": 0.534, "200 K": 0.614, "250 K": 0.67, "300 K": 0.708, "400 K": 0.756, "500 K": 0.782, "600 K": 0.798}}, "dielectric_response": {"method": "Perturbation theory in r²SCAN+rVV10 by our DFT code, on a shifted 2×2×2 mesh, with the ions' part from the harmonic modes at Γ. One soft mode can dominate that part in a cell.", "known_error": "These weren't themselves checked against measurements. In 356 oxide cells both constants were a median 2% above those of a method in VASP, whose static constant erred by about 25% against measured oxides. That one was 1.6 to 1.8 times too high for five of nine films with much La or Zr, and only 0.4 to 0.6 of the four highest measured constants, those of Nb₂O₅, SrTa₂O₆, LaLuO₃ and a bismuth borate.", "electronic_dielectric_constant": 4.28, "static_dielectric_constant": 15.7, "mean_born_charges_e": {"In": 3.45, "O": -2.11, "Sn": 4.15, "W": 5.56}}, "run_times": ["r²SCAN+rVV10 relaxation, perturbation theory with a field and Allen–Feldman sums in our DFT code (102 atoms): 731 s on 16 vCPUs (AMD EPYC)."]}